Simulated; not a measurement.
{"formula": "Ca2Ti7O16", "space_group": "R-3", "property": "Seebeck coefficient against doping and temperature", "of": {"carriers": "holes"}, "method": {"name": "Boltzmann equation at a constant relaxation time, on HSE06's bands with spin–orbit coupling, as our own script fitted them to its levels and r²SCAN's", "program": "The DFT code and BoltzTraP2 26.3.1", "known_error": "In our only tests with gaps over 1 eV in r²SCAN, on three oxides and TiCoSb, whose gaps reach 2.2 eV, it fell short of all 14 measured coefficients, typically by a third. Our checks add no k-points between the lines that a note describes, so a value can occasionally be off by several times what they show, above all where many bands cross near an edge, as in a supercell."}, "notes": ["Each mass is that of one parabolic band with as many holes and the same conductivity or Seebeck coefficient.", "The values without an axis are for grains of all orientations side by side.", "While one sign of carrier conducts, the coefficient depends on how the relaxation time changes with energy, and not on its length. The second set of values has scattering in proportion to the density of states, which in doped crystals missed measurements by more, nearly always falling short, and sometimes had the wrong sign.", "Doping only moves the Fermi level in the static crystal's bands, which is crude at 10²¹ per cm³. Phonon drag and polarons are left out, and whether the crystal can be so doped or so heated isn't calculated.", "The remaining notes are on the crystal's structure and ground state.", "The gap in r²SCAN is typically 20 to 30% too narrow, by our tests."], "caution": "Some of these results are doubtful; see the notes after them.", "values": {"net_doping_per_cm3": [1e+18, 1e+19, 1e+20, 1e+21], "seebeck_coefficient_microvolt_per_K": {"300 K": [667, 469, 274, 110], "600 K": [766, 568, 371, 188], "900 K": [815, 616, 418, 225]}, "seebeck_coefficient_with_scattering_by_density_of_states_microvolt_per_K": {"300 K": [621, 423, 231, 64], "600 K": [706, 508, 311, 128], "900 K": [758, 560, 362, 173]}, "seebeck_coefficient_by_axis_microvolt_per_K": {"a": {"300 K": [669, 471, 275, 102], "600 K": [756, 558, 361, 175], "900 K": [803, 605, 407, 214]}, "c": {"300 K": [644, 447, 260, 196], "600 K": [836, 638, 443, 259], "900 K": [871, 672, 474, 273]}}, "conductivity_over_relaxation_time_1e18_per_ohm_m_s": {"300 K": [0.0077, 0.077, 0.76, 7.3], "600 K": [0.0072, 0.072, 0.72, 7.0], "900 K": [0.0066, 0.066, 0.66, 6.4]}, "conductivity_over_relaxation_time_by_axis_1e18_per_ohm_m_s": {"a": {"300 K": [0.01, 0.1, 1.0, 9.9], "600 K": [0.0095, 0.095, 0.94, 8.9], "900 K": [0.0082, 0.082, 0.82, 7.8]}, "c": {"300 K": [0.0022, 0.022, 0.2, 1.9], "600 K": [0.0027, 0.027, 0.27, 3.2], "900 K": [0.0034, 0.034, 0.34, 3.6]}}, "fermi_level_below_the_valence_band_top_eV": {"300 K": [-0.14, -0.08, -0.01, 0.09], "600 K": [-0.33, -0.21, -0.09, 0.06], "900 K": [-0.55, -0.37, -0.19, 0.01]}, "conductivity_mass_in_electron_masses": {"300 K": [3.7, 3.7, 3.7, 3.9], "600 K": [3.9, 3.9, 3.9, 4.0], "900 K": [4.3, 4.3, 4.3, 4.4]}, "seebeck_mass_in_electron_masses": {"300 K": [3.8, 3.8, 3.8, 4.1], "600 K": [4.1, 4.1, 4.2, 4.3], "900 K": [4.0, 4.0, 4.0, 4.0]}, "highest_power_factor_over_relaxation_time_1e10_W_per_m_K2_s": {"300 K": 8.8, "600 K": 25, "900 K": 32}, "doping_at_that_power_factor_per_cm3": {"300 K": 1e+21, "600 K": 1e+21, "900 K": 1e+21}, "seebeck_coefficient_at_that_power_factor_microvolt_per_K": {"300 K": 110, "600 K": 188, "900 K": 225}, "gap_of_these_bands_eV": 4.15}, "structure": {"cell": {"a": 6.033, "c": 24.752}, "sites": [["Ca", "6c", 0, 0, 0.3327], ["Ti", "3a", 0, 0, 0], ["Ti", "18f", 0.0006, 0.3767, 0.1157], ["O", "6c", 0, 0, 0.2341], ["O", "6c", 0, 0, 0.428], ["O", "18f", 0.0087, 0.7285, 0.9573], ["O", "18f", 0.0186, 0.7327, 0.1367]], "relaxed_in": "r²SCAN", "starting_structure": "a guess, made by putting other elements into another crystal's structure, and relaxing or resizing it with learned potentials"}, "ground_state": {"method": "r²SCAN", "program": "dft", "energy_above_hull_meV_per_atom": 43, "magnetic_order": "none"}, "notes_on_the_results": {"notes": ["The bands are r²SCAN's, corrected by a fit to HSE06's own levels at 34 k-points. Near the edges the fit misses a point that is left out of it by about 3 meV, on average.", "The bands have a gap of 4.15 eV, against a gap of 2.95 eV in r²SCAN with spin–orbit coupling.", "Within 0.3 eV of their top, the valence bands have maxima at the zone-boundary point k = (0, 0, 1.5) (one valley), at Γ (one valley, 0.10 eV lower) and at Γ (one valley, 0.12 eV lower). Here k is in the reciprocal axes of the conventional cell. Valleys with a barrier of under 15 meV between them count as one. Where two bands cross, the interpolation can make the crossing look like a valley.", "The sums count the calculated bands' states within 1.2 eV of the band edges, with BoltzTraP2's limit on the Fermi function's argument (fd._FD_XMAX) set to 60. For the second set, our script finds the mean squared velocity at each energy in bins of 0.005 meV, on up to eight randomly shifted k-meshes.", "BoltzTraP2 interpolated the bands from 441 k-points that symmetry leaves distinct, and misses further points near the edges by about 1 meV. The crystal's lattice planes lie up to 8.3 Å apart, so each k-point near a band edge was put on a line of 16 across the zone, at right angles to those planes. As a check, the sums were repeated with lines of half as many, and with a Fourier series that is smoother from one line to the next, each time with other random shifts. That changes the given tables of Seebeck coefficients and conductivities by 1% or less, with a coefficient's size taken as at least 86 μV/K and at most 500.", "The highest power factor is sought among the dopings of 10¹⁷ to 10²¹ per cm³ that give the coefficient the carriers' own sign, and leave the Fermi level within 0.5 eV of the gap. At 300, 600 and 900 K it is still rising at one of those limits."]}, "run_times": {"this_property": ["r²SCAN+SOC single point with band energies, 5 runs (25 atoms, 49 k-points): from 11 s (bands at 4 k-points) to 44 s (bands at 54 k-points) on 16 vCPUs, summing to 2.4 min.", "Gaussian-process model of a hybrid's correction to the bands, 3 runs: 1 to 2 s each on 4 vCPUs (Intel Xeon), summing to 5 s.", "HSE06+SOC single point with band energies, 4 runs (25 atoms, 16 k-points, light settings): from 85 s (bands at 6 k-points) to 1.9 min (bands at 9 k-points) on 32 vCPUs (AMD EPYC), summing to 6.7 min.", "r²SCAN+SOC single point with band energies, 5 runs (25 atoms, 49 k-points): from 54 s to 2.4 min (both of those: bands at 66 k-points) on 16 vCPUs (Intel Xeon), summing to 7.5 min.", "BoltzTraP2, band interpolation and Boltzmann transport, 3 runs (25 atoms, 25 bands): from 49 s to 53 s (both of those: 441 irreducible k-points) on 4 vCPUs (AMD EPYC), summing to 2.6 min.", "BoltzTraP2, band interpolation and search for valleys (25 atoms, 25 bands, 116 irreducible k-points): 4 s on 4 vCPUs (AMD EPYC).", "Together these used 6.4 vCPU-hours."]}}